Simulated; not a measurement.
{"formula": "C26H26Cu2N8O8", "space_group": "P-1", "property": "electric field gradients and quadrupole couplings", "method": {"name": "r²SCAN+rVV10", "program": "dft", "known_error": "In our tests on 74 crystals, none a known magnet or with a U, 83 quadrupole couplings lay typically 10% from the measured ones, but small ones can be far off, and in four salts with nearly degenerate d orbitals Fe's Mössbauer splittings were mostly 1.6 to 3 times too large."}, "notes": ["The gradients are for atoms at rest. Vzz is the tensor's principal value of largest size. A coupling is the size of eQVzz/h, for the isotope's tabulated quadrupole moment Q (Stone, IAEA, INDC(NDS)-0833, 2021). A site's number counts its element's sites in the structure's order.", "The gradients are those of the magnetic state, whose order, uneven filling of the orbitals or slight distortion can give a site a gradient or an asymmetry that the structure's symmetry forbids. Where it makes a site's atoms differ, the largest is given. An NQR line leaves out the hyperfine field of that order, which would split it.", "Our tests had no ²H, and no ¹⁴N in a molecule. Where water or a CH₃, NH₃ or NH₄ group turns, a measured coupling is an average, and can be far smaller.", "The remaining notes are on the crystal's structure and ground state.", "r²SCAN binds monovalent Cu in oxides too weakly against divalent Cu and the metal, by about 0.1 eV for each Cu atom in our test against measurement. So it makes Cu₂O unstable against CuO and Cu, though the real one is stable.", "Without a U, the gap in r²SCAN+rVV10 of a compound with moments on an open d shell can be several times too narrow.", "r²SCAN+rVV10 can choose the wrong magnetic order, or give one to a crystal that really has none."], "caution": "Some of these results are doubtful; see the notes after them.", "structure": {"cell": {"a": 8.608, "b": 8.541, "c": 10.17, "alpha": 70.05, "beta": 84.61, "gamma": 79.06}, "sites": [["Cu", "1a", 0, 0, 0], ["Cu", "1f", 0.5, 0, 0.5], ["C", "2i", 0.0123, 0.2557, 0.2209], ["C", "2i", 0.0316, 0.3836, 0.6345], ["C", "2i", 0.0513, 0.2603, 0.7808], ["C", "2i", 0.1003, 0.4891, 0.3883], ["C", "2i", 0.1332, 0.3728, 0.521], ["C", "2i", 0.2009, 0.878, 0.6218], ["C", "2i", 0.2677, 0.6101, 0.745], ["C", "2i", 0.2785, 0.2407, 0.5412], ["C", "2i", 0.301, 0.8364, 0.1541], ["C", "2i", 0.3309, 0.8887, 0.9297], ["C", "2i", 0.3843, 0.2339, 0.0893], ["C", "2i", 0.3974, 0.6693, 0.6709], ["C", "2i", 0.4558, 0.7787, 0.1281], ["O", "2i", 0.0414, 0.1073, 0.7962], ["O", "2i", 0.0621, 0.3129, 0.8787], ["O", "2i", 0.3172, 0.1817, 0.4397], ["O", "2i", 0.3524, 0.1928, 0.6505], ["N", "2i", 0.145, 0.7439, 0.7127], ["N", "2i", 0.2241, 0.905, 0.0292], ["N", "2i", 0.3547, 0.8378, 0.5945], ["N", "2i", 0.4722, 0.8121, 0.9859], ["H", "2i", 0.0275, 0.3866, 0.1696], ["H", "2i", 0.0217, 0.1937, 0.1423], ["H", "2i", 0.1019, 0.1916, 0.2992], ["H", "2i", 0.1292, 1.0008, 0.5826], ["H", "2i", 0.1806, 0.4812, 0.3012], ["H", "2i", 0.2411, 0.8364, 0.2519], ["H", "2i", 0.247, 0.4876, 0.8133], ["H", "2i", 0.2827, 0.2208, 0.04], ["H", "2i", 0.3116, 0.9366, 0.8189], ["H", "2i", 0.3736, 0.3646, 0.0866], ["H", "2i", 0.3893, 0.1509, 0.1977], ["H", "2i", 0.4454, 0.2721, 0.8035], ["H", "2i", 0.5164, 0.6035, 0.667]], "relaxed_in": "r²SCAN+rVV10", "starting_structure": "a measured one from the Crystallography Open Database"}, "values": {"sites": {"Cu1": {"Vzz_1e21_V_per_m2": -5.69, "asymmetry": 0.94, "Vzz_axis": "at 90° to its shortest bond (to N)", "isotope": "63Cu", "quadrupole_coupling_size_MHz": 30.3, "highest_NQR_line_MHz": 17.3}, "Cu2": {"Vzz_1e21_V_per_m2": -6.41, "asymmetry": 0.6, "Vzz_axis": "at 90° to its shortest bond (to O)", "isotope": "63Cu", "quadrupole_coupling_size_MHz": 34.1, "highest_NQR_line_MHz": 18.0}, "C1": {"Vzz_1e21_V_per_m2": 3.98, "asymmetry": 0.06}, "C2": {"Vzz_1e21_V_per_m2": 2.66, "asymmetry": 0.25}, "C3": {"Vzz_1e21_V_per_m2": 3.57, "asymmetry": 0.33}, "C4": {"Vzz_1e21_V_per_m2": 2.87, "asymmetry": 0.01}, "C5": {"Vzz_1e21_V_per_m2": 2.44, "asymmetry": 0.32}, "C6": {"Vzz_1e21_V_per_m2": -1.78, "asymmetry": 0.21}, "C7": {"Vzz_1e21_V_per_m2": -2.57, "asymmetry": 0.42}, "C8": {"Vzz_1e21_V_per_m2": 3.46, "asymmetry": 0.43}, "C9": {"Vzz_1e21_V_per_m2": -2.14, "asymmetry": 0.12}, "C10": {"Vzz_1e21_V_per_m2": -2.12, "asymmetry": 0.09}, "C11": {"Vzz_1e21_V_per_m2": 3.7, "asymmetry": 0.15}, "C12": {"Vzz_1e21_V_per_m2": -2.12, "asymmetry": 0.09}, "C13": {"Vzz_1e21_V_per_m2": -2.61, "asymmetry": 0.42}, "O1": {"Vzz_1e21_V_per_m2": 9.86, "asymmetry": 0.57, "isotope": "17O", "quadrupole_coupling_size_MHz": 6.1, "highest_NQR_line_MHz": 1.73}, "O2": {"Vzz_1e21_V_per_m2": -13.2, "asymmetry": 0.31, "isotope": "17O", "quadrupole_coupling_size_MHz": 8.18, "highest_NQR_line_MHz": 2.41}, "O3": {"Vzz_1e21_V_per_m2": 9.98, "asymmetry": 0.53, "isotope": "17O", "quadrupole_coupling_size_MHz": 6.18, "highest_NQR_line_MHz": 1.77}, "O4": {"Vzz_1e21_V_per_m2": -13.2, "asymmetry": 0.27, "isotope": "17O", "quadrupole_coupling_size_MHz": 8.19, "highest_NQR_line_MHz": 2.42}, "N1": {"Vzz_1e21_V_per_m2": -4.31, "asymmetry": 0.13, "isotope": "14N", "quadrupole_coupling_size_MHz": 2.13, "highest_NQR_line_MHz": 1.67}, "N2": {"Vzz_1e21_V_per_m2": -4.06, "asymmetry": 0.7, "isotope": "14N", "quadrupole_coupling_size_MHz": 2.0, "highest_NQR_line_MHz": 1.85}, "N3": {"Vzz_1e21_V_per_m2": -4.26, "asymmetry": 0.65, "isotope": "14N", "quadrupole_coupling_size_MHz": 2.11, "highest_NQR_line_MHz": 1.92}, "N4": {"Vzz_1e21_V_per_m2": -4.64, "asymmetry": 0.18, "isotope": "14N", "quadrupole_coupling_size_MHz": 2.29, "highest_NQR_line_MHz": 1.82}, "H1": {"Vzz_1e21_V_per_m2": 2.67, "asymmetry": 0.09, "isotope": "2H", "quadrupole_coupling_size_MHz": 0.185, "highest_NQR_line_MHz": 0.142}, "H2": {"Vzz_1e21_V_per_m2": 2.76, "asymmetry": 0.1, "isotope": "2H", "quadrupole_coupling_size_MHz": 0.191, "highest_NQR_line_MHz": 0.148}, "H3": {"Vzz_1e21_V_per_m2": 2.69, "asymmetry": 0.09, "isotope": "2H", "quadrupole_coupling_size_MHz": 0.186, "highest_NQR_line_MHz": 0.144}, "H4": {"Vzz_1e21_V_per_m2": 2.96, "asymmetry": 0.11, "isotope": "2H", "quadrupole_coupling_size_MHz": 0.204, "highest_NQR_line_MHz": 0.159}, "H5": {"Vzz_1e21_V_per_m2": 2.87, "asymmetry": 0.06, "isotope": "2H", "quadrupole_coupling_size_MHz": 0.198, "highest_NQR_line_MHz": 0.152}, "H6": {"Vzz_1e21_V_per_m2": 2.98, "asymmetry": 0.07, "isotope": "2H", "quadrupole_coupling_size_MHz": 0.206, "highest_NQR_line_MHz": 0.158}, "H7": {"Vzz_1e21_V_per_m2": 2.87, "asymmetry": 0.1, "isotope": "2H", "quadrupole_coupling_size_MHz": 0.198, "highest_NQR_line_MHz": 0.154}, "H8": {"Vzz_1e21_V_per_m2": 2.65, "asymmetry": 0.09, "isotope": "2H", "quadrupole_coupling_size_MHz": 0.183, "highest_NQR_line_MHz": 0.141}, "H9": {"Vzz_1e21_V_per_m2": 2.86, "asymmetry": 0.1, "isotope": "2H", "quadrupole_coupling_size_MHz": 0.198, "highest_NQR_line_MHz": 0.153}, "H10": {"Vzz_1e21_V_per_m2": 2.74, "asymmetry": 0.08, "isotope": "2H", "quadrupole_coupling_size_MHz": 0.189, "highest_NQR_line_MHz": 0.146}, "H11": {"Vzz_1e21_V_per_m2": 2.76, "asymmetry": 0.08, "isotope": "2H", "quadrupole_coupling_size_MHz": 0.191, "highest_NQR_line_MHz": 0.147}, "H12": {"Vzz_1e21_V_per_m2": 2.85, "asymmetry": 0.1, "isotope": "2H", "quadrupole_coupling_size_MHz": 0.197, "highest_NQR_line_MHz": 0.153}, "H13": {"Vzz_1e21_V_per_m2": 3.02, "asymmetry": 0.08, "isotope": "2H", "quadrupole_coupling_size_MHz": 0.209, "highest_NQR_line_MHz": 0.161}}}, "ground_state": {"method": "r²SCAN+rVV10", "program": "dft", "energy_above_hull_meV_per_atom": 218, "magnetic_order": "ferromagnetic", "kind_of_order_is_decided_in_this_method": false}, "notes_on_the_results": {"notes": ["By Löwdin's projections, Cu1's d orbitals hold 9.32 electrons, and dxy + dx²−y² − (dxz + dyz)/2 − dz² is −0.56, with z along the axis of Vzz; Cu2's d orbitals hold 9.31 electrons, and dxy + dx²−y² − (dxz + dyz)/2 − dz² is −0.57, with z along the axis of Vzz. These counts move charge from anions to cations, so they compare only between sites with like neighbours, and to about 0.03 electron. A positive imbalance makes Vzz more positive, but uneven p orbitals, which aren't counted, often outweigh it.", "Where the asymmetry is near 1, Vzz's sign and axis say little.", "The remaining notes are on the crystal's structure and ground state.", "Its volume ends 6% smaller than in the measured structure from which it began. The calculation leaves out thermal and zero-point expansion.", "The magnetic order is undecided, since the lowest states are too close to rank with confidence.", "The gap depends on the order: in r²SCAN+rVV10 and on the same k-points, another state, with opposed spins and no net moment, has a gap that is 0.06 eV wider."]}, "run_times": {"this_property": ["r²SCAN+rVV10 single point with electric field gradients (70 atoms, 72 k-points, spin-polarised): 2.3 min on 16 vCPUs (AMD EPYC).", "r²SCAN+rVV10 single point (70 atoms, 72 k-points, spin-polarised): 2.6 min on 16 vCPUs (Intel Xeon).", "Together these used 78 vCPU-minutes."]}}